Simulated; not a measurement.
{"formula": "MnH2Cl4", "space_group": "C2/m", "property": "Bader charges", "method": {"name": "r²SCAN+U+rVV10 (U = 1.7 eV on Mn), with Bader's analysis of the density", "program": "our DFT code", "known_error": "In our tests on over 100 crystals, our DFT code's and VASP's mean charges of an element differed by 0.01 e in the median, and by about 0.3 e at most, in perchlorates, where our DFT code's match a calculation with all the electrons."}, "notes": ["Sites are numbered by element in the order of the structure's list, and are given only where an element's atoms differ by 0.05 e or more.", "A Bader charge is not an oxidation state: in a salt it's usually smaller, and in an alloy it also counts how the atoms share the space.", "Our own script averages the atoms' charges, and gives any maximum of the density on a bond between two like atoms of a non-metal or metalloid to those atoms.", "The remaining notes are on the crystal's structure and ground state.", "In our tests on five chlorides and bromides, the gap in r²SCAN with a U was up to 1.5 eV too narrow.", "r²SCAN+U+rVV10 can choose the wrong magnetic order, or give one to a crystal that really has none."], "caution": "The crystal's structure or ground state is in some doubt; see the notes after the results.", "values": {"mean_charges_e": {"Mn": 1.46, "H": 0.39, "Cl": -0.56}, "charges_of_unlike_sites_e": {"Cl1": -0.42, "Cl2": -0.71}, "mean_basin_volumes_Å3": {"Mn": 11.4, "H": 3.3, "Cl": 30.0}}, "structure": {"cell": {"a": 11.621, "b": 3.688, "c": 6.47, "beta": 94.22}, "sites": [["Mn", "2a", 0, 0, 0], ["H", "4i", 0.2294, 0, 0.2711], ["Cl", "4i", 0.129, 0, 0.3563], ["Cl", "4i", 0.3804, 0, 0.1324]], "relaxed_in": "r²SCAN+U+rVV10 (U = 1.7 eV on Mn)", "starting_structure": "a calculated one from the Alexandria database"}, "ground_state": {"method": "r²SCAN+U+rVV10", "program": "our DFT code", "energy_above_hull_meV_per_atom": 24, "magnetic_order": "antiferromagnetic", "kind_of_order_is_decided_in_this_method": false}, "notes_on_the_results": {"notes": ["The remaining notes are on the crystal's structure and ground state.", "The crystal's relaxation moved far from the starting structure.", "The crystal's relaxation began in space group P-1 with 7 atoms in the primitive cell, and ended within 0.03 Å of the higher symmetry of space group C2/m.", "The magnetic order is undecided, since the lowest states are too close to rank with confidence.", "The gap depends on the order: in r²SCAN+U+rVV10 and on the same k-points, another state, with a net moment of 5.0 μB per formula unit, has a gap that is 0.17 eV narrower."]}, "run_times": {"this_property": ["Our DFT code, r²SCAN+U+rVV10 single point with Bader charges (14 atoms, 150 k-points, spin-polarised): 73 s on 16 vCPUs (Intel Xeon)."]}}